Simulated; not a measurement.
{"formula": "KNa2PuBr6", "space_group": "R3", "property": "magnetic ground state among collinear orders", "method": {"name": "r²SCAN+rVV10", "program": "dft", "known_error": "On compounds of Ce, Yb and the actinides in our tests, it told rightly whether a magnet has a net moment or is an antiferromagnet in 29 of 41, and gave moments to 30 of 43 that have no magnetic order."}, "notes": ["The moments are spins alone, and a site's is that within a sphere whose radius is about 0.4 of its atom's shortest bond.", "The values with spin–orbit coupling rest on a further run, with no atom moved and the spins started along c. All the others leave it out. A small change in an actinide's spin doesn't show that the coupling matters little.", "A partly filled 5f shell has several states in r²SCAN, and a calculation can end in one that is up to 0.1 eV per atom above the lowest, with another gap and another ranking of the magnetic orders.", "The moments on plutonium are the spins alone, without the orbital moment, which opposes the spin and is usually as large or larger. The real moments on plutonium, and their order, may be quite different, or they may vanish. With five 5f electrons plutonium's real moment is about 1 μB at most, and with six it is zero, so a larger spin here doesn't mean a larger real moment.", "r²SCAN puts the filled 5f levels of plutonium too high and the empty ones too low, so the real gap may be much wider than r²SCAN's, as it was by 1.5 to 2 eV in our tests of three dioxides.", "With spin–orbit coupling a gap in r²SCAN+rVV10 is usually too narrow, so it needn't be nearer the real one than the gap without."], "caution": "Some of these results are doubtful; see the notes after them.", "values": {"magnetic_order": "ferromagnetic", "kind_of_order_is_decided_in_this_method": false, "net_moment_μB_per_formula_unit": 5.0, "magnetisation_T": 0.18, "site_moments_μB": {"Pu": 4.81}, "with_spin_orbit": {"sizes_of_spin_moments_μB": {"Pu": 4.64}, "net_spin_moment_μB_per_formula_unit": 4.86}, "without_it_on_the_same_k_points": {"sizes_of_spin_moments_μB": {"Pu": 4.81}, "net_spin_moment_μB_per_formula_unit": 5.0}, "list_of_orders_from_another_structure_or_filling": [{"order": "spins opposed in 2/3 of the Pu–Pu pairs at 7.43 Å and half at 8.11 Å", "energy_meV_per_magnetic_atom": -28}, {"order": "spins opposed in 2/3 of the Pu–Pu pairs at 7.43 Å and 1/3 at 8.11 Å", "energy_meV_per_magnetic_atom": -27}, {"order": "spins opposed in 2/3 of the Pu–Pu pairs at 7.43 Å and 2/3 at 8.11 Å", "energy_meV_per_magnetic_atom": -27}, {"order": "spins opposed in none of the Pu–Pu pairs at 7.43 Å and all at 8.11 Å", "energy_meV_per_magnetic_atom": -0.1}, {"order": "parallel spins", "energy_meV_per_magnetic_atom": 0}]}, "structure": {"cell": {"a": 7.479, "c": 20.369}, "sites": [["K", "3a", 0, 0, 0], ["Na", "3a", 0, 0, 0.1969], ["Na", "3a", 0, 0, 0.7098], ["Pu", "3a", 0, 0, 0.5167], ["Br", "9b", 0.0074, 0.3284, 0.1114], ["Br", "9b", 0.0667, 0.7162, 0.2748]], "relaxed_in": "r²SCAN+rVV10", "starting_structure": "a calculated one from the Alexandria database"}, "ground_state": {"method": "r²SCAN+rVV10", "program": "dft", "energy_above_hull_meV_per_atom": 43}, "notes_on_the_results": {"notes": ["By their coarse meshes of k-points, the list's energies can be several meV off.", "The magnetic order is undecided, since the lowest states are too close to rank with confidence. One of them has opposed spins and no net moment, and the values are for another.", "This is the lowest state found from five collinear starts. The list's distances and energies, per Pu, are from rougher runs with fewer k-points, on the structure to which parallel spins first relaxed. With the two compared states relaxed and with the full k-points, the best other state (spins opposed in 2/3 of the pairs at 7.43 Å and 1/3 at 8.11 Å) lies 0.2 meV per Pu higher.", "Parallel spins gain 37 meV per Pu by a distortion that changes the crystal's symmetry, to which an opposed order led, and the comparison allows for that. Much of that gain may come from another filling of the f orbitals, and not from the atoms' moves.", "A distortion to a lower symmetry shifts atoms by up to 0.03 Å, which is averaged out in the structure that is given. Before that averaging, Pu has 6 Br (4 at 2.88 and 2 at 2.90 Å).", "The list is from before parallel spins gained 37 meV per Pu, so its differences hold much of that gain, and aren't couplings of the spins."]}}